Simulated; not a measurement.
{"material": "amorphous As₃₁Se₅₂Te₁₇", "nominal_atomic_percent": {"As": 31.0, "Se": 52.0, "Te": 17.0}, "how_its_cells_were_made": "A learned potential (a NEP) cooled 6 melts of about 100 atoms (starting temperature 1200 K) at 0.7 K/ps, under 0.3 GPa, and another, PET-MAD, annealed them. VASP, in r²SCAN+rVV10 without spin, then relaxed each glass's atoms and volume at 0 K. The melts were cooled under a load, which was chosen to bring six trial glasses near their measured densities. So fast a quench leaves more disorder than a real glass has, and the composition may really crystallise or unmix.", "cell": "Number 3 of 5. One cell's values scatter about the glass's.", "atoms_in_the_cell": {"As": 30, "Se": 51, "Te": 17}, "structure": {"method": "A learned potential's quench, last relaxed in r²SCAN+rVV10 by our DFT code.", "cubic_cell_side_angstrom": 14.313, "positions_angstrom": {"As": [[0.41, 2.3, 0.51], [7.79, 11.47, 6.85], [10.86, 6.13, 7.52], [7.32, 4.0, 10.94], [14.18, 4.87, 2.73], [11.28, 14.13, 7.99], [1.15, 13.36, 4.2], [5.4, 12.68, 11.2], [1.64, 9.82, 9.89], [8.81, 5.2, 13.82], [4.03, 12.84, 5.8], [6.05, 7.62, 6.96], [3.26, 9.88, 0.13], [2.7, 6.74, 11.88], [8.72, 11.58, 12.51], [13.36, 11.58, 8.98], [4.32, 4.86, 8.61], [9.5, 2.88, 6.97], [3.59, 8.78, 4.44], [11.99, 4.58, 13.0], [8.26, 11.88, 2.44], [5.96, 3.12, 1.87], [3.44, 5.31, 3.4], [2.42, 13.47, 0.47], [10.56, 9.5, 7.27], [11.35, 9.1, 11.34], [1.62, 4.16, 6.19], [4.74, 1.61, 10.07], [11.33, 6.56, 4.3], [14.08, 7.05, 12.67]], "Se": [[13.54, 9.38, 12.32], [5.25, 3.86, 4.03], [8.46, 6.02, 11.58], [2.18, 11.63, 13.21], [4.48, 7.4, 2.59], [5.79, 12.21, 14.21], [6.85, 6.1, 0.69], [1.49, 3.43, 9.8], [8.15, 1.4, 8.3], [4.87, 13.74, 9.08], [7.8, 12.91, 10.73], [8.33, 3.62, 2.29], [3.06, 0.47, 4.75], [5.6, 8.73, 9.07], [1.89, 11.66, 5.75], [6.56, 5.44, 7.84], [0.01, 5.92, 6.33], [2.41, 1.54, 10.8], [5.08, 11.95, 3.79], [14.17, 3.49, 12.8], [5.73, 0.77, 2.57], [0.34, 0.07, 13.92], [4.45, 2.6, 7.84], [11.01, 11.5, 11.58], [1.08, 3.21, 3.99], [8.7, 13.29, 5.54], [6.92, 10.38, 1.17], [1.76, 12.03, 2.29], [13.42, 9.77, 1.28], [5.67, 9.95, 4.85], [1.18, 12.35, 9.66], [12.59, 5.9, 11.05], [4.99, 0.22, 12.64], [1.84, 7.04, 9.79], [12.01, 4.34, 3.62], [3.89, 8.82, 12.33], [10.2, 7.7, 2.47], [12.95, 12.79, 6.87], [14.2, 9.43, 8.23], [9.5, 7.78, 8.6], [9.43, 5.87, 5.56], [7.98, 9.37, 11.94], [11.45, 1.55, 6.32], [8.99, 9.88, 5.45], [12.5, 6.5, 0.14], [2.82, 2.56, 0.3], [10.23, 4.21, 8.85], [10.39, 11.72, 1.26], [7.73, 3.09, 13.12], [9.44, 11.17, 8.61], [3.75, 7.23, 6.26]], "Te": [[13.06, 10.27, 3.82], [3.82, 10.45, 8.51], [1.17, 8.32, 1.0], [10.73, 0.01, 13.4], [7.7, 7.45, 2.78], [0.55, 7.09, 4.13], [7.02, 0.8, 6.1], [3.13, 5.02, 0.77], [7.38, 14.01, 0.89], [4.72, 4.65, 11.27], [12.03, 12.68, 2.99], [11.5, 1.59, 1.2], [9.84, 8.38, 13.41], [0.04, 2.75, 7.79], [10.65, 1.8, 11.27], [12.84, 0.73, 9.99], [9.37, 1.39, 2.94]]}}, "density": {"method": "The volume that VASP's r²SCAN+rVV10 gave after the learned potential's quench.", "known_error": "It was about 4% under the measured density in 32 chalcogenide glasses and films.", "g_per_cm3": 4.78}, "thermal_conductivity": {"method": "Calculated by the harmonic theory of Allen and Feldman, in r²SCAN+rVV10 without spin, by our plane-wave PAW DFT code. That relaxed the cell's atoms again at its volume, to 0.003 eV/Å, and found its force constants by perturbation theory, at 300 eV and Γ. They were interpolated to 4×4×4 wavevectors, with the long-ranged forces of the Born charges. A mode's diffusivity sums its couplings to the others by the heat flux, and we gave that sum's delta function a Gaussian's standard deviation of 0.35 meV, which is four spacings of the lower half of the modes. The modes have Bose–Einstein statistics, and the structure is frozen at every temperature. Anharmonicity, the long free paths of sound waves, any electrons' heat and a film's interfaces are left out.", "known_error": "It usually reads low, and it failed its check on changes. For about 35 chalcogenide glasses and films at room temperature, it gave a median of about 0.75 of the measured value, and 0.6 to 1.15 for eight in ten. Most bulk selenides read about 0.7, as did Ge₂Sb₂Te₅, the best-measured film, while one laboratory's films and two Te-rich glasses mostly read high. It followed the changes among bulk Ge–Ga–Se glasses, but among like tellurides it did worse than assuming none. Other temperatures are unchecked, and many such glasses soften or crystallise below 600 K.", "at_300_k_w_per_m_k": 0.142, "along_x_y_and_z_at_300_k_w_per_m_k": [0.129, 0.173, 0.125], "by_temperature_w_per_m_k": {"100 K": 0.13, "150 K": 0.137, "200 K": 0.14, "250 K": 0.141, "300 K": 0.142, "400 K": 0.143, "500 K": 0.143, "600 K": 0.144}}, "dielectric_response": {"method": "Perturbation theory in r²SCAN+rVV10 by our DFT code, on one shifted k-point, with the ions' part from the harmonic modes at Γ. One soft mode can dominate that part in a cell.", "known_error": "These weren't checked against measurements, and defect levels in a quenched cell's gap can inflate them. In 99 chalcogenide cells the electronic constant was a median 6% above that of a method in VASP, and the static one 9%.", "electronic_dielectric_constant": 10.4, "static_dielectric_constant": 16.9, "mean_born_charges_e": {"As": 1.89, "Se": -1.2, "Te": 0.25}}, "notes_on_the_results": {"remarks": ["One melt gave no relaxation. The relaxation stalled."]}, "run_times": ["r²SCAN+rVV10 relaxation, perturbation theory with a field and Allen–Feldman sums in our DFT code (98 atoms): 1,207 s on 16 vCPUs (AMD EPYC)."]}